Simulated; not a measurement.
{"formula": "MgPtIn", "space_group": "P-62m", "property": "optical response and colour of a metal", "method": {"name": "r²SCAN", "program": "dft", "known_error": "In our tests on 21 metals, its reflectance near 633 nm missed the measured one by 4 percentage points in the median, but by 19 to 28 in copper, TiN and AuAl₂, and in an earlier test by 38 in VN."}, "notes": ["The spectrum is that of independent particles, without local fields or spin–orbit coupling. The free electrons' damping isn't calculated, but taken as 0.1 eV. The transitions between bands are smeared by 0.1 eV, and their lifetimes, which would smooth peaks and dips, are left out.", "A reflectance is a flat surface's at normal incidence, and the colour is that of its mirror reflection in daylight. They and ε are means over polarisations. The film is free-standing and has that mean ε, and the sunlight is AM1.5G. The sphere is far smaller than the wavelength, and a value for a range is a mean over photon energy.", "The lowest plasmon is taken as the first energy at which ε₁ rises through zero with an ε₂ under 2, or under 5 if that zero is sharp. The strongest peak of energy loss can lie far higher. Over 8 eV ε₁ often grazes zero, so the plasmon can be many eV wide, and another zero could have counted. Its energy hasn't been tested against measurement."], "caution": "The crystal's structure or ground state is in some doubt; see the notes after the results.", "structure": {"cell": {"a": 7.465, "c": 3.548}, "sites": [["Mg", "3f", 0.3916, 0, 0], ["Pt", "1a", 0, 0, 0], ["Pt", "2d", "1/3", "2/3", 0.5], ["In", "3g", 0.7226, 0, 0.5]], "relaxed_in": "r²SCAN", "starting_structure": "a calculated one from the Alexandria database"}, "values": {"unscreened_plasma_energy_of_free_electrons_eV": 5.72, "least_unscreened_plasma_energy_over_polarisations_eV": 4.86, "polarisation_of_plasmon_and_onset": "across c", "lowest_plasmon_eV": 12.42, "interband_onset_eV": null, "reflectance_percent": {"450 nm": 69, "550 nm": 75, "633 nm": 74, "650 nm": 75}, "permittivity_at_633_nm": {"ε1": -16, "ε2": 16}, "interband_ε2": {"0.5 eV": 47, "0.75 eV": 34, "1 eV": 42, "1.25 eV": 47, "1.5 eV": 34, "2 eV": 16, "3 eV": 4.8, "5 eV": 6.0}, "plasmonic_quality_−ε1/ε2_at_633_nm": 1.0, "colour_CIELAB": {"L*": 89, "a*": -2, "b*": 5, "C*": 5}, "sunlight_absorbed_by_an_opaque_piece_percent": 27, "daylight_through_a_10_nm_film_percent": 26, "width_of_hyperbolic_range_eV": 0.0, "absorption_of_a_small_sphere_in_water_um2_per_um3": {"400 to 700 nm": 24, "700 to 1350 nm": 3.1}, "mean_interband_ε2_from_800_to_2500_nm": 40}, "ground_state": {"method": "r²SCAN", "program": "dft", "energy_above_hull_meV_per_atom": 42, "magnetic_order": "none"}, "notes_on_the_results": {"notes": ["The free electrons' plasma energy is 5.72 eV (6.1 across c and 4.9 along c). The plasmon is given for light polarised across c, where the crystal conducts best. That polarisation's ε₁ first rises through zero at 3.19 eV, but with an ε₂ of 5.5 that is too damped to count as a plasmon. The lowest zero that is sharp, or has little loss, is the plasmon at 12.42 eV. By axis, the lowest plasmons are: none under 8 eV (a zero at 3.19 eV is too damped) across c and 6.66 eV (a zero at 0.93 eV is too damped) along c.", "Up to 8 eV, the mean ε₂ of the transitions between bands has local peaks of 52 at 1.2 eV, 8.8 at 3.7 eV and 4.2 at 6.8 eV. For light polarised across c, the ε₂ of the transitions between bands is already over 1 at 0.3 eV, the lowest energy that is looked at, so no onset is given. A clear window, in which it stays under 1 just above the plasmon, is looked for only where the plasmon lies under 5 eV.", "At 633 nm, by axis, ε is −21 + 14i across c and −7.7 + 21i along c. Depending on the polarisation, it reflects 80% across c and 62% along c, a contrast of 17 points by the unrounded values.", "Between 0.5 and 5 eV, a small sphere of it in water absorbs with its most prominent peak at 2.97 eV, where its cross-section for each volume is 63 μm² per μm³ and ε is −3.3 + 4.0i for the polarisation that absorbs most. By 5 eV that cross-section has risen further, to 84. The sphere's plasmon needs ε₁ near −3.5 and a small ε₂.", "From 3.20 eV to 3.55 eV, ε₁ is negative for one polarisation and positive for another, and that is the widest of several such stretches. But to count as hyperbolic it has to be larger in size than ε₂ in both, and no such range is 0.05 eV wide. Within that stretch it comes nearest at 3.32 eV, where ε is 0.83 + 7.1i across c and −4.5 + 6.3i along c.", "The remaining notes are on the crystal's structure and ground state.", "Another structure of this formula, one from Alexandria in space group F-43m, lies 29 meV per atom below the crystal."]}, "run_times": {"this_property": ["r²SCAN single point with independent-particle optics (9 atoms, 432 k-points, 129 bands, k·p interpolation between the k-points): 78 s on 4 vCPUs (AMD EPYC)."]}}